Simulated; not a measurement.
{"material": "Cr₃Ga on SiGe(001)", "family": "metallic compounds on silicon and germanium", "design": {"semiconductor": "SiGe", "face": "(001)", "contact": "Cr3Ga"}, "name": "Cr₃Ga on SiGe(001)", "semiconductor": "SiGe", "semiconductor_face": "(001)", "contact": "Cr3Ga", "contact_structure": "relaxed from COD 1524415", "contact_space_group": "Pm-3n", "spin": "none, so any magnetic order is left out", "terminating_element": null, "segregated_element": null, "method": "Periodic cells of alternating semiconductor and contact, each with two interfaces and its own orientation of the contact, which takes the strain. The learned potential PET-MAD chose each cell's endings and arrangement. Our DFT code then relaxed all but the semiconductor's middle in r²SCAN (PAW, 480 eV). A barrier joins r²SCAN's Fermi level to the bulk's HSE06 band edges through the electrostatic potential in that middle, with spin–orbit coupling in the valence edge. It and the interface energy are means of the cell's two interfaces. The interface energy is against the bulk semiconductor and the strained contact, whose strain energy is the learned potential's, at the chemical potentials given, which are in the middle of any range that is left free, and against the pure element for any added atoms. That with no reservoir has each cell at the potentials that favour it least, of those that the two crystals allow. A relaxation has settled once its forces are under 0.12 eV/Å and the next step promises under 0.03 eV, or once they are under 0.35 eV/Å and two steps have gained under 0.03 eV.", "check_against_measurements": {"summary": "This method failed its comparison with measurements on such contacts. Against published barriers of 12 compound contacts on Si and Ge, half of them sputtered nitrides and most with one reading, it was 0.30 eV off (root mean square). The difference between two contacts was 0.36 eV off, which is worse than the 0.26 eV of predicting none, and had the right sign in only 7 of 18 pairs that differ by 0.2 eV or more. Three of the nitrides, including the worst miss, had an amorphous layer at the interface, which the calculation lacks, but it fails without them too. SiGe and interface energies are unchecked. So these values are this method's, and aren't known to be a real contact's.", "properties": {}}, "notes": ["with one cell, the barrier is that of the arrangement found, and another search could give a different one", "every interface is clean and at 0 K; the search lets the outer 3 to 4 Å of each crystal mix, which for a reactive metal can take up most or all of the contact, as that may be only 11 Å thick", "the search is short and can miss the lowest arrangement, and the barriers have no image lowering or band bending", "the k-mesh is shifted to leave out the zone's centre, so states at a band's very edge aren't sampled; a negative barrier means that the Fermi level lies in the band, and its size is rough", "VASP supplied the band edges' small steps from the k-mesh to the true extrema, and the spin–orbit shift", "SiGe is an ordered crystal, which stands for the alloy with equal parts"], "electron_barrier_eV": 0.66, "hole_barrier_eV": 0.37, "hse06_band_gap_eV": 1.03, "interface_energy_J_per_m2": 1.17, "interface_energy_with_no_reservoir_J_per_m2": 1.24, "values_are": "means over the cells", "cells_without_a_result": 0, "barrier_standard_error_eV": 0.14, "barrier_standard_error_is": "from the 0.14 eV by which such a contact's cells usually scatter", "chemical_potentials_against_the_elements_eV": {"Si": 0.01, "Ge": 0.01, "Cr": -0.03, "Ga": -0.12}, "cells": [{"contact_face": "(110)", "contact_strains_percent": [5.5, -0.6], "area_angstrom2": 92.2, "formula": "Cr72Ga18Ge48Si57", "electron_barrier_eV": 0.66, "hole_barrier_eV": 0.37, "interface_energy_J_per_m2": 1.17, "rough_electron_barriers_at_the_semiconductors_upper_and_lower_faces_from_the_field_in_its_middle_eV": [0.76, 0.56], "k_mesh": [4, 2, 1], "largest_force_eV_per_angstrom": 0.106, "relaxation_settled": true, "thickest_mixed_layer_angstrom": 0.0, "contact_atoms": 90, "contact_atoms_over_3.6_angstrom_from_the_semiconductors": 54, "structure_from_the_learned_potential": {"lattice_angstrom": [[7.841, 0.0, 0.0], [0.0, 11.762, 0.0], [-3.014, 1.874, 35.237]], "species": ["Cr", "Cr", "Cr", "Cr", "Cr", "Cr", "Ga", "Ga", "Ga", "Ga", "Ga", "Ga", "Cr", "Cr", "Cr", "Cr", "Cr", "Cr", "Cr", "Cr", "Cr", "Cr", "Cr", "Cr", "Cr", "Cr", "Cr", "Cr", "Cr", "Cr", "Si", "Si", "Si", "Si", "Si", "Si", "Si", "Ge", "Ge", "Ge", "Ge", "Ge", "Ge", "Si", "Si", "Si", "Si", "Si", "Si", "Ge", "Ge", "Ge", "Ge", "Ge", "Ge", "Si", "Si", "Si", "Si", "Si", "Si", "Ge", "Ge", "Ge", "Ge", "Ge", "Ge", "Si", "Si", "Si", "Si", "Si", "Si", "Ge", "Ge", "Ge", "Ge", "Ge", "Ge", "Si", "Si", "Si", "Si", "Si", "Si", "Ge", "Ge", "Ge", "Ge", "Ge", "Ge", "Si", "Si", "Si", "Si", "Si", "Si", "Ge", "Ge", "Ge", "Ge", "Ge", "Ge", "Si", "Si", "Si", "Si", "Si", "Si", "Ge", "Ge", "Ge", "Ge", "Ge", "Ge", "Si", "Si", "Si", "Si", "Si", "Si", "Ge", "Ge", "Ge", "Ge", "Ge", "Ge", "Si", "Si", "Si", "Si", "Si", "Si", "Si", "Si", "Cr", "Cr", "Cr", "Cr", "Cr", "Cr", "Cr", "Cr", "Cr", "Cr", "Cr", "Cr", "Cr", "Cr", "Cr", "Cr", "Cr", "Cr", "Ga", "Ga", "Ga", "Ga", "Ga", "Ga", "Cr", "Cr", "Cr", "Cr", "Cr", "Cr", "Cr", "Cr", "Cr", "Cr", "Cr", "Cr", "Cr", "Cr", "Cr", "Cr", "Cr", "Cr", "Ga", "Ga", "Ga", "Ga", "Ga", "Ga", "Cr", "Cr", "Cr", "Cr", "Cr", "Cr", "Cr", "Cr", "Cr", "Cr", "Cr", "Cr"], "cartesian_positions_angstrom": [[1.307, 11.274, -16.004], [6.532, 0.486, -16.01], [3.908, 7.338, -15.973], [3.934, 4.424, -15.956], [1.34, 8.324, -15.973], [6.501, 3.436, -15.955], [3.29, 9.78, -15.239], [0.655, 1.986, -15.245], [4.551, 1.978, -15.227], [7.188, 9.776, -15.256], [5.866, 5.876, -15.155], [1.977, 5.892, -15.156], [5.199, 11.253, -14.535], [2.64, 0.505, -14.534], [2.558, 3.406, -14.332], [5.287, 8.36, -14.339], [0.069, 4.445, -14.322], [7.775, 7.32, -14.324], [7.844, 11.759, -13.798], [6.529, 1.973, -13.68], [1.313, 9.796, -13.685], [2.58, 7.872, -13.651], [5.268, 3.89, -13.645], [3.917, 5.885, -13.471], [3.856, 10.201, -12.804], [6.614, 9.39, -12.827], [3.992, 1.566, -12.799], [1.223, 2.37, -12.815], [6.539, 6.403, -12.772], [1.312, 5.376, -12.771], [5.705, 11.754, -12.321], [2.144, 11.772, -12.318], [3.306, 3.877, -12.092], [7.2, 3.873, -12.104], [0.649, 7.901, -12.105], [4.539, 7.889, -12.096], [7.844, 11.768, -11.377], [3.929, 5.88, -10.643], [7.851, 5.891, -10.537], [3.841, 2.019, -10.436], [3.993, 9.749, -10.439], [0.041, 9.615, -10.311], [7.799, 2.161, -10.309], [5.866, 5.842, -9.134], [1.99, 5.929, -9.132], [5.804, 2.024, -9.009], [2.032, 9.747, -9.007], [5.887, 9.75, -8.98], [1.949, 2.022, -8.977], [1.957, 11.76, -7.651], [5.883, 11.77, -7.652], [5.861, 7.777, -7.65], [1.984, 3.993, -7.649], [1.963, 7.815, -7.621], [5.883, 3.953, -7.622], [3.919, 0.001, -6.253], [3.924, 3.944, -6.239], [3.919, 7.82, -6.238], [-0.001, 0.001, -6.249], [0.017, 3.94, -6.252], [-0.014, 7.825, -6.252], [3.921, 1.96, -4.852], [3.921, 5.881, -4.852], [3.921, 9.802, -4.852], [0.0, 1.96, -4.852], [0.0, 5.881, -4.852], [0.0, 9.802, -4.852], [5.881, 9.802, -3.465], [5.881, 1.96, -3.465], [5.881, 5.881, -3.465], [1.96, 9.802, -3.465], [1.96, 1.96, -3.465], [1.96, 5.881, -3.465], [5.881, 0.0, -2.079], [5.881, 3.921, -2.079], [5.881, 7.841, -2.079], [1.96, 0.0, -2.079], [1.96, 3.921, -2.079], [1.96, 7.841, -2.079], [0.0, 7.841, -0.693], [0.0, 0.0, -0.693], [0.0, 3.921, -0.693], [3.921, 7.841, -0.693], [3.921, 0.0, -0.693], [3.921, 3.921, -0.693], [0.0, 9.802, 0.693], [0.0, 1.96, 0.693], [0.0, 5.881, 0.693], [3.921, 9.802, 0.693], [3.921, 1.96, 0.693], [3.921, 5.881, 0.693], [1.96, 5.881, 2.079], [1.96, 9.802, 2.079], [1.96, 1.96, 2.079], [5.881, 5.881, 2.079], [5.881, 9.802, 2.079], [5.881, 1.96, 2.079], [1.96, 7.841, 3.465], [1.96, 0.0, 3.465], [1.96, 3.921, 3.465], [5.881, 7.841, 3.465], [5.881, 0.0, 3.465], [5.881, 3.921, 3.465], [3.921, 3.921, 4.852], [3.921, 7.841, 4.852], [3.921, 0.0, 4.852], [7.841, 3.921, 4.852], [7.841, 7.841, 4.852], [7.841, 0.0, 4.852], [4.008, 5.904, 6.23], [3.905, 9.77, 6.26], [3.797, 1.954, 6.334], [7.821, 5.895, 6.218], [7.963, 9.792, 6.255], [7.812, 1.944, 6.22], [1.983, 6.676, 7.273], [5.956, 9.767, 7.517], [5.847, 1.935, 7.576], [5.938, 5.855, 7.717], [2.032, 9.099, 7.73], [1.758, 2.041, 7.836], [5.922, 11.699, 8.978], [6.212, 7.894, 9.003], [2.17, 5.701, 9.364], [6.089, 3.811, 9.072], [1.195, 0.316, 9.481], [3.685, 8.312, 9.686], [0.731, 3.305, 9.679], [3.446, 10.976, 9.82], [1.34, 9.475, 10.523], [3.051, 2.038, 10.631], [0.185, 5.884, 10.806], [6.738, 1.87, 10.762], [4.21, 5.68, 10.788], [5.557, 9.737, 10.84], [7.446, 11.24, 11.117], [4.835, 0.424, 11.298], [7.292, 8.136, 11.252], [2.178, 4.284, 11.316], [4.967, 3.435, 11.299], [2.226, 7.247, 11.365], [2.222, 11.676, 11.915], [0.952, 1.925, 11.987], [7.43, 3.87, 12.161], [3.443, 9.679, 12.012], [4.819, 7.694, 12.149], [6.12, 5.793, 12.264], [0.868, 9.243, 12.899], [3.564, 2.346, 12.946], [6.087, 1.372, 12.973], [0.956, 6.277, 13.005], [3.464, 5.302, 13.002], [6.171, 10.212, 13.013], [0.28, 11.712, 13.576], [4.125, 11.626, 13.647], [1.565, 3.799, 13.713], [5.462, 3.83, 13.746], [2.863, 7.794, 13.729], [6.808, 7.756, 13.732], [2.203, 1.374, 14.438], [2.175, 10.198, 14.441], [7.463, 2.352, 14.464], [4.824, 9.234, 14.474], [4.83, 6.292, 14.507], [7.432, 5.293, 14.507], [2.215, 5.792, 15.289], [4.818, 1.846, 15.245], [7.456, 9.738, 15.247], [3.509, 3.839, 15.338], [6.14, 11.67, 15.27], [0.91, 7.759, 15.342], [3.522, 8.226, 16.127], [6.14, 4.312, 16.12], [0.9, 0.372, 16.043], [6.128, 7.283, 16.128], [0.895, 3.357, 16.099], [3.521, 11.199, 16.074], [0.251, 5.802, 16.892], [2.853, 1.864, 16.838], [5.477, 9.708, 16.875], [4.182, 5.805, 16.901], [6.784, 1.861, 16.845], [1.572, 9.72, 16.866], [2.203, 7.276, 17.68], [4.819, 3.354, 17.612], [7.432, 11.178, 17.626], [2.225, 4.325, 17.647], [4.818, 0.378, 17.592], [7.458, 8.246, 17.68], [7.439, 3.829, 18.406], [2.215, 11.672, 18.395], [4.829, 7.758, 18.464], [0.904, 1.873, 18.436], [3.511, 9.691, 18.488], [6.144, 5.82, 18.502]]}, "structure_relaxed_in_r2scan": {"lattice_angstrom": [[7.841, 0.0, 0.0], [0.0, 11.762, 0.0], [-3.004, 1.876, 35.246]], "species": ["Cr", "Cr", "Cr", "Cr", "Cr", "Cr", "Ga", "Ga", "Ga", "Ga", "Ga", "Ga", "Cr", "Cr", "Cr", "Cr", "Cr", "Cr", "Cr", "Cr", "Cr", "Cr", "Cr", "Cr", "Cr", "Cr", "Cr", "Cr", "Cr", "Cr", "Si", "Si", "Si", "Si", "Si", "Si", "Si", "Ge", "Ge", "Ge", "Ge", "Ge", "Ge", "Si", "Si", "Si", "Si", "Si", "Si", "Ge", "Ge", "Ge", "Ge", "Ge", "Ge", "Si", "Si", "Si", "Si", "Si", "Si", "Ge", "Ge", "Ge", "Ge", "Ge", "Ge", "Si", "Si", "Si", "Si", "Si", "Si", "Ge", "Ge", "Ge", "Ge", "Ge", "Ge", "Si", "Si", "Si", "Si", "Si", "Si", "Ge", "Ge", "Ge", "Ge", "Ge", "Ge", "Si", "Si", "Si", "Si", "Si", "Si", "Ge", "Ge", "Ge", "Ge", "Ge", "Ge", "Si", "Si", "Si", "Si", "Si", "Si", "Ge", "Ge", "Ge", "Ge", "Ge", "Ge", "Si", "Si", "Si", "Si", "Si", "Si", "Ge", "Ge", "Ge", "Ge", "Ge", "Ge", "Si", "Si", "Si", "Si", "Si", "Si", "Si", "Si", "Cr", "Cr", "Cr", "Cr", "Cr", "Cr", "Cr", "Cr", "Cr", "Cr", "Cr", "Cr", "Cr", "Cr", "Cr", "Cr", "Cr", "Cr", "Ga", "Ga", "Ga", "Ga", "Ga", "Ga", "Cr", "Cr", "Cr", "Cr", "Cr", "Cr", "Cr", "Cr", "Cr", "Cr", "Cr", "Cr", "Cr", "Cr", "Cr", "Cr", "Cr", "Cr", "Ga", "Ga", "Ga", "Ga", "Ga", "Ga", "Cr", "Cr", "Cr", "Cr", "Cr", "Cr", "Cr", "Cr", "Cr", "Cr", "Cr", "Cr"], "cartesian_positions_angstrom": [[1.269, 11.253, -15.998], [6.567, 0.505, -15.995], [3.924, 7.376, -15.929], [3.918, 4.385, -15.916], [1.341, 8.327, -15.948], [6.488, 3.433, -15.934], [3.269, 9.799, -15.19], [0.68, 2.02, -15.211], [4.56, 1.954, -15.184], [7.156, 9.74, -15.215], [5.831, 5.878, -15.112], [2.011, 5.885, -15.115], [5.193, 11.231, -14.478], [2.636, 0.522, -14.477], [2.577, 3.426, -14.285], [5.26, 8.334, -14.294], [0.06, 4.479, -14.327], [7.785, 7.282, -14.333], [7.835, 11.76, -13.771], [6.558, 1.974, -13.644], [1.277, 9.786, -13.648], [2.578, 7.859, -13.606], [5.258, 3.903, -13.603], [3.919, 5.881, -13.352], [3.886, 10.228, -12.792], [6.792, 9.516, -12.749], [3.949, 1.531, -12.789], [1.034, 2.24, -12.744], [6.527, 6.374, -12.727], [1.308, 5.385, -12.729], [5.686, 11.787, -12.273], [2.148, 11.732, -12.272], [3.258, 3.824, -12.036], [7.171, 3.903, -12.118], [0.663, 7.859, -12.123], [4.58, 7.937, -12.042], [7.837, 11.764, -11.361], [3.918, 5.881, -10.694], [7.838, 5.882, -10.514], [3.861, 2.015, -10.414], [3.974, 9.746, -10.417], [-0.023, 9.583, -10.312], [7.858, 2.181, -10.308], [5.833, 5.866, -9.142], [2.002, 5.896, -9.142], [5.835, 2.042, -9.022], [2.0, 9.72, -9.024], [5.859, 9.768, -8.95], [1.976, 1.994, -8.948], [1.959, 11.727, -7.645], [5.879, 11.796, -7.645], [5.848, 7.788, -7.635], [1.99, 3.975, -7.634], [1.951, 7.794, -7.631], [5.887, 3.969, -7.63], [3.919, 0.0, -6.248], [3.934, 3.946, -6.235], [3.904, 7.816, -6.235], [-0.002, -0.0, -6.25], [0.014, 3.944, -6.249], [-0.017, 7.818, -6.25], [3.921, 1.96, -4.852], [3.921, 5.881, -4.852], [3.921, 9.802, -4.852], [0.0, 1.96, -4.852], [0.0, 5.881, -4.852], [0.0, 9.802, -4.852], [5.881, 9.802, -3.465], [5.881, 1.96, -3.465], [5.881, 5.881, -3.465], [1.96, 9.802, -3.465], [1.96, 1.96, -3.465], [1.96, 5.881, -3.465], [5.881, 0.0, -2.079], [5.881, 3.921, -2.079], [5.881, 7.841, -2.079], [1.96, 0.0, -2.079], [1.96, 3.921, -2.079], [1.96, 7.841, -2.079], [0.0, 7.841, -0.693], [0.0, 0.0, -0.693], [0.0, 3.921, -0.693], [3.921, 7.841, -0.693], [3.921, 0.0, -0.693], [3.921, 3.921, -0.693], [0.0, 9.802, 0.693], [0.0, 1.96, 0.693], [0.0, 5.881, 0.693], [3.921, 9.802, 0.693], [3.921, 1.96, 0.693], [3.921, 5.881, 0.693], [1.96, 5.881, 2.079], [1.96, 9.802, 2.079], [1.96, 1.96, 2.079], [5.881, 5.881, 2.079], [5.881, 9.802, 2.079], [5.881, 1.96, 2.079], [1.96, 7.841, 3.465], [1.96, 0.0, 3.465], [1.96, 3.921, 3.465], [5.881, 7.841, 3.465], [5.881, 0.0, 3.465], [5.881, 3.921, 3.465], [3.921, 3.921, 4.852], [3.921, 7.841, 4.852], [3.921, 0.0, 4.852], [7.841, 3.921, 4.852], [7.841, 7.841, 4.852], [7.841, 0.0, 4.852], [3.989, 5.902, 6.217], [3.913, 9.769, 6.245], [3.774, 1.961, 6.334], [7.798, 5.892, 6.217], [7.95, 9.796, 6.268], [7.77, 1.946, 6.218], [1.964, 6.639, 7.27], [5.939, 9.761, 7.534], [5.817, 1.962, 7.582], [5.908, 5.872, 7.708], [2.048, 9.076, 7.676], [1.716, 2.039, 7.826], [5.854, 11.713, 8.977], [6.197, 7.886, 9.025], [2.227, 5.707, 9.367], [6.14, 3.84, 9.073], [1.232, 0.303, 9.508], [3.638, 8.331, 9.718], [0.765, 3.352, 9.668], [3.466, 10.986, 9.84], [1.335, 9.481, 10.615], [3.065, 2.053, 10.679], [0.223, 5.876, 10.835], [6.743, 1.899, 10.8], [4.226, 5.653, 10.782], [5.597, 9.744, 10.909], [7.449, 11.269, 11.161], [4.862, 0.433, 11.336], [7.317, 8.12, 11.246], [2.168, 4.286, 11.325], [4.983, 3.44, 11.324], [2.245, 7.229, 11.413], [2.245, 11.696, 11.931], [0.954, 1.925, 12.001], [7.454, 3.873, 12.181], [3.467, 9.704, 12.006], [4.795, 7.674, 12.147], [6.141, 5.782, 12.278], [0.831, 9.233, 12.944], [3.604, 2.363, 12.965], [6.102, 1.354, 12.993], [0.963, 6.305, 13.044], [3.486, 5.307, 13.023], [6.208, 10.233, 13.055], [0.309, 11.714, 13.608], [4.144, 11.635, 13.671], [1.592, 3.814, 13.722], [5.483, 3.819, 13.772], [2.866, 7.815, 13.749], [6.788, 7.767, 13.736], [2.202, 1.366, 14.482], [2.222, 10.224, 14.5], [7.512, 2.376, 14.502], [4.807, 9.231, 14.525], [4.843, 6.306, 14.528], [7.417, 5.288, 14.542], [2.233, 5.796, 15.299], [4.828, 1.844, 15.276], [7.462, 9.738, 15.261], [3.522, 3.842, 15.351], [6.152, 11.678, 15.29], [0.909, 7.764, 15.341], [3.529, 8.232, 16.144], [6.16, 4.338, 16.145], [0.911, 0.379, 16.064], [6.14, 7.286, 16.148], [0.906, 3.356, 16.106], [3.521, 11.176, 16.088], [0.287, 5.813, 16.918], [2.863, 1.858, 16.872], [5.498, 9.721, 16.904], [4.183, 5.805, 16.928], [6.796, 1.871, 16.873], [1.554, 9.712, 16.9], [2.222, 7.299, 17.726], [4.819, 3.337, 17.674], [7.442, 11.193, 17.684], [2.239, 4.322, 17.703], [4.839, 0.398, 17.661], [7.447, 8.228, 17.722], [7.458, 3.844, 18.457], [2.207, 11.67, 18.455], [4.836, 7.766, 18.524], [0.913, 1.869, 18.474], [3.52, 9.681, 18.517], [6.158, 5.829, 18.522]]}}], "notes_on_the_results": {"notes": ["the search could add or remove atoms at the chemical potentials given, as if from a reservoir, and the interface energy includes what that gained; had the two crystals been their only source, with pure elements left over, the same cells would give 1.24 J/m², or less if those elements reacted in turn"]}, "run_times": ["structure search with the learned potential PET-MAD, 2 runs (187 to 195 atoms): 1,002 to 1,869 s each on 16 vCPUs (AMD EPYC).", "r²SCAN relaxation in our DFT code (195 atoms): 652 s on 16 vCPUs (AMD EPYC).", "r²SCAN single point in our DFT code (195 atoms): 1,636 s on 16 vCPUs (Intel Xeon)."]}